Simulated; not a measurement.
{"formula": "LiSmSn", "space_group": "P6_3mc", "property": "band gap", "method": {"name": "HSE06, without phonons or spin–orbit coupling", "program": "our DFT code", "known_error": "In our tests HSE06 closed several narrow gaps, of up to 0.3 eV, and an optical one of 0.75 eV. A zero can also be false where the real crystal has a lower symmetry."}, "notes": ["The remaining notes are on the crystal's structure and ground state.", "Sm is calculated as trivalent, with its 4f electrons held in the core, so their moment and levels are left out. Its PAW file is pslibrary's, regenerated with an added f projector that was set by agreement with VASP.", "The ground state's values with spin–orbit coupling are our DFT code's without it, plus the changes that VASP finds in r²SCAN, since our DFT code can't add it with our PAW files that hold 4f electrons in the core."], "caution": "The crystal's structure or ground state is in some doubt; see the notes after the results.", "values": {"band_gap_eV": 0.0}, "structure": {"cell": {"a": 9.435, "c": 7.582}, "sites": [["Li", "2b", "1/3", "2/3", 0], ["Li", "6c", 0.1668, 0.8332, 0.3858], ["Sm", "2a", 0, 0, 0.1746], ["Sm", "6c", 0.4889, 0.5111, 0.6801], ["Sn", "2b", "1/3", "2/3", 0.4134], ["Sn", "6c", 0.1667, 0.8333, 0.9445]], "relaxed_in": "r²SCAN", "starting_structure": "a calculated one from the Materials Project"}, "ground_state": {"method": "r²SCAN", "program": "our DFT code", "energy_above_hull_meV_per_atom": 0, "band_gap_eV": 0.0, "band_gap_with_spin_orbit_eV": 0.0, "magnetic_order_without_4f_moments": "none"}, "notes_on_the_results": {"notes": ["The remaining notes are on the crystal's structure and ground state.", "Learned potentials relaxed some other structures of this formula and put them higher, and DFT didn't calculate them, so one may still be lower."]}, "run_times": {"this_property": ["Our DFT code, HSE06 single point with band energies (24 atoms, 36 k-points, bands at 6 k-points): 6.6 min on 32 vCPUs (AMD EPYC)."]}}